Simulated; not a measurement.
{"formula": "BaLaAg5Al5", "space_group": "Pmmm", "property": "optical response and colour of a metal", "method": {"name": "r²SCAN", "program": "dft", "known_error": "In our tests on 21 metals, its reflectance near 633 nm missed the measured one by 4 percentage points in the median, but by 19 to 28 in copper, TiN and AuAl₂, and in an earlier test by 38 in VN."}, "notes": ["The spectrum is that of independent particles, without local fields or spin–orbit coupling. The free electrons' damping isn't calculated, but taken as 0.1 eV. The transitions between bands are smeared by 0.1 eV, and their lifetimes, which would smooth peaks and dips, are left out.", "A reflectance is a flat surface's at normal incidence, and the colour is that of its mirror reflection in daylight. They and ε are means over polarisations. The film is free-standing and has that mean ε, and the sunlight is AM1.5G. The sphere is far smaller than the wavelength, and a value for a range is a mean over photon energy.", "r²SCAN puts the filled d bands of Ag too high, so any transitions from them begin too low, in a true metal by some tenths of an eV. r²SCAN misplaces the f levels of La, so the transitions from or to them are unreliable.", "The lowest plasmon is taken as the first energy at which ε₁ rises through zero with an ε₂ under 2, or under 5 if that zero is sharp. The strongest peak of energy loss can lie far higher. Over 8 eV ε₁ often grazes zero, so the plasmon can be many eV wide, and another zero could have counted. Its energy hasn't been tested against measurement."], "structure": {"cell": {"a": 4.475, "b": 5.648, "c": 9.875}, "sites": [["Ba", "1a", 0, 0, 0], ["La", "1g", 0, 0.5, 0.5], ["Ag", "1d", 0.5, 0, 0.5], ["Ag", "2q", 0, 0, 0.3244], ["Ag", "2r", 0, 0.5, 0.1694], ["Al", "1f", 0.5, 0.5, 0], ["Al", "4v", 0.5, 0.2579, 0.2631]], "relaxed_in": "r²SCAN", "starting_structure": "a calculated one, made by putting other elements into a structure from the Materials Project or the Crystallography Open Database and relaxing it with the learned potential PET-OMat"}, "values": {"unscreened_plasma_energy_of_free_electrons_eV": 4.69, "least_unscreened_plasma_energy_over_polarisations_eV": 4.51, "polarisation_of_plasmon_and_onset": "none, as they are those of the mean ε", "lowest_plasmon_eV": 11.25, "interband_onset_eV": null, "reflectance_percent": {"450 nm": 54, "550 nm": 58, "633 nm": 60, "650 nm": 60}, "permittivity_at_633_nm": {"ε1": -4.6, "ε2": 23}, "interband_ε2": {"0.5 eV": 37, "0.75 eV": 22, "1 eV": 15, "1.25 eV": 18, "1.5 eV": 25, "2 eV": 22, "3 eV": 12, "5 eV": 5.2}, "plasmonic_quality_−ε1/ε2_at_633_nm": 0.2, "colour_CIELAB": {"L*": 81, "a*": 0, "b*": 3, "C*": 3}, "sunlight_absorbed_by_an_opaque_piece_percent": 41, "daylight_through_a_10_nm_film_percent": 23, "width_of_hyperbolic_range_eV": 0.0, "absorption_of_a_small_sphere_in_water_um2_per_um3": {"400 to 700 nm": 17, "700 to 1350 nm": 6.0}, "mean_interband_ε2_from_800_to_2500_nm": 21}, "ground_state": {"method": "r²SCAN", "program": "dft", "energy_above_hull_meV_per_atom": 40, "magnetic_order": "none"}, "notes_on_the_results": {"notes": ["The free electrons' plasma energy is 4.69 eV (4.8 along a, 4.8 along b and 4.5 along c). The mean ε₁ first rises through zero at 1.17 eV, but with an ε₂ of 17 that is too damped to count as a plasmon. The lowest zero that is sharp, or has little loss, is the plasmon at 11.25 eV.", "Up to 8 eV, the mean ε₂ of the transitions between bands has a local peak of 26 at 1.6 eV. It is already over 1 at 0.3 eV, the lowest energy that is looked at, so no onset is given. A clear window, in which it stays under 1 just above the plasmon, is looked for only where the plasmon lies under 5 eV.", "The absorption of a small sphere of it in water has no strong, clear peak between 0.5 and 5 eV, but rises to 103 μm² per μm³ by 5 eV. The sphere's plasmon needs ε₁ near −3.5 and a small ε₂.", "From 1.05 eV to 1.38 eV, ε₁ is negative for one polarisation and positive for another, and that is the widest of several such stretches. But to count as hyperbolic it has to be larger in size than ε₂ in both, and no such range is 0.05 eV wide. Within that stretch it comes nearest at 1.18 eV, where ε is 8.6 + 17i along a, −9.0 + 17i along b and 2.6 + 17i along c."]}, "run_times": {"this_property": ["r²SCAN single point with independent-particle optics (12 atoms, 252 k-points, 126-point k-mesh for the optics, 156 bands, k·p interpolation between the k-points): 2.0 min on 4 vCPUs (AMD EPYC)."]}}